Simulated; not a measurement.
{"formula": "SnO", "space_group": "Pmn2_1", "property": "point defect", "of": {"defect": "Cl on O's site"}, "method": {"name": "HSE06 supercell at one k-point, with the atoms held where r²SCAN+rVV10 left them after a search in PBEsol, and corrected for its size", "program": "VASP 6.6.1, with our DFT code for the band gap and the permittivities, and pydefect 0.10.1 for the correction"}, "notes": ["Charges from +1 to −1 were calculated, in a supercell of 48 atoms whose images lie 9.9 Å apart. There, at one mean-value k-point, away from Γ, VASP relaxed ten defect structures with PBEsol, and then, with r²SCAN+rVV10, the best at each charge that the defect held. A relaxation stops, often at its first step in the second functional, once it is predicted to gain under 4 meV more in the first or 8 meV in the second, and that gain is counted. One that runs out of steps may have up to 50 meV left. The size correction (after Kumagai and Oba) uses a static permittivity of 9.5 to 13.9 by axis.", "Only the nearest neighbours are listed, so longer bonds may be left out.", "The remaining notes are on the crystal's structure and ground state.", "A real form can lie above another if it is made at high pressure or temperature. DFT can also misrank two forms, as r²SCAN puts rutile above anatase, and hcp Co above bcc.", "The gap in r²SCAN+rVV10 is typically 20 to 30% too narrow, by our tests."], "caution": "Some of these results are doubtful; see the notes after them.", "values": {"host_band_gap_eV": 2.08, "stable_charges": [1, 0, -1], "transition_levels": [{"charges": "+1/0", "above_valence_band_eV": null, "below_conduction_band_eV": null}, {"charges": "0/-1", "above_valence_band_eV": null, "below_conduction_band_eV": null}]}, "structure": {"cell": {"a": 3.303, "b": 5.757, "c": 4.001}, "sites": [["Sn", "2a", 0, 0.2295, 0], ["O", "2a", 0, 0.8936, 0.2156]], "relaxed_in": "r²SCAN+rVV10", "starting_structure": "a calculated one from the Materials Project"}, "ground_state": {"method": "r²SCAN+rVV10", "program": "our DFT code", "energy_above_hull_meV_per_atom": 130, "magnetic_order": "none"}, "notes_on_the_results": {"notes": ["VASP then ran HSE06 on three of the defect's structures and on the perfect cell, with the atoms held. Those are the states that were stable in r²SCAN or might become so, and the hybrid hasn't tested any other charge. The valence-band top is the perfect cell's highest level, moved by r²SCAN's step from its k-point to the true top, and the gap of 2.1 eV is HSE06's by our DFT code. These values leave out spin–orbit coupling, which narrows the ground state's gap by 0.08 eV.", "A carrier is widely spread in the hybrid. In so small a cell its exchange with itself and the size correction then make its level too deep, so that isn't settled.", "As the Fermi level rises through the gap, the defect's charge goes from +1 to 0, then −1. (+1/0) isn't settled, and came out 1.65 eV above the valence-band top and 0.43 eV below the conduction-band bottom. (0/−1) isn't settled, and came out 1.70 eV above the valence-band top and 0.38 eV below the conduction-band bottom.", "Counting from the valence-band top, the study from r²SCAN+rVV10's energies, in the same gap, has (+1/−1) at 1.64 eV.", "At a charge of +1, it has 3 Sn at 2.61 to 2.79 Å and 4 O at 2.97 to 3.18 Å, where O had 3 Sn at 2.12 Å and 4 O at 2.87 Å, and lies 0.3 Å off the site. At a charge of 0, with one unpaired electron and 46% of the atoms' spin on two Sn, it has 3 Sn at 2.61 to 3.00 Å and 4 O at 2.98 to 3.14 Å, where O had 3 Sn at 2.12 Å and 4 O at 2.87 Å, and lies 0.3 Å off the site, and one Sn atom has moved 1.1 Å away from the defect's site. At a charge of −1, it has 3 Sn at 2.64 to 3.16 Å and 4 O at 3.04 to 3.10 Å, where O had 3 Sn at 2.12 Å and 4 O at 2.87 Å, and lies 0.3 Å off the site, and one Sn atom has moved 1.6 Å away from the defect's site.", "At a charge of 0 a carrier has a wide orbital, which in so small a cell gains up to 0.14 eV too much by exchange with itself, so it may be bound that much less.", "At a charge of −1 the extra electrons spread widely from each of the search's usual starting structures that settled in PBEsol, whose conduction band lies too low. So three distorted starting structures were relaxed again at a k-point where that band lies 0.51 eV higher. The lowest structure that kept those electrons localised was relaxed in r²SCAN+rVV10 at the usual k-point, and kept them there too.", "The remaining notes are on the crystal's structure and ground state.", "Another structure of this formula, a measured one (COD 1100021) in space group P4/nmm, lies 91 meV per atom below the crystal."], "on_the_method": {"known_error": "Twenty donors' levels were 0.13 eV from measured ones on average, but the eight deeper than 0.1 eV were 0.3 off and the worst 1.2."}}, "run_times": {"this_property": ["Our DFT code, r²SCAN single point, 2 runs (4 atoms): 3 s (120 k-points) and 7 s (490 k-points) on 4 vCPUs (Intel Xeon 6975P-C).", "Our DFT code, r²SCAN single point with band energies, 3 runs (4 atoms, 120 k-points): from 3 s (bands at 20 k-points) to 8 s (bands at 151 k-points) on 4 vCPUs, summing to 15 s.", "Our DFT code, HSE06 single point with band energies (4 atoms, 120 k-points, bands at 5 k-points): 32 s on 16 vCPUs (AMD EPYC).", "Our DFT code, r²SCAN single point with band energies (4 atoms, 315 k-points, bands at 4 k-points): 5 s on 4 vCPUs (AMD EPYC).", "Our DFT code, r²SCAN DFPT Γ-point phonons, permittivity and Born charges with their ground state (4 atoms, 180 k-points, further k-points of its own for the field's response): 30 s on 4 vCPUs (Intel Xeon 6975P-C).", "pydefect, finite-size charge corrections, 12 runs: 2 to 3 s each on 4 vCPUs (AMD EPYC), summing to 30 s.", "Its runs, timed or not, include those on the perfect crystal, and the semilocal search for the defect's structures."]}}